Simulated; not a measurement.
{"material": "amorphous SiO₂/largely crystalline HfO₂ with an oxide layer of 50% Po and 50% Zr", "family": "dipole layers between amorphous silica and largely crystalline hafnia", "design": {"dopant": "Zr", "codopant": "Po", "share": 50}, "added_cations_1e14_per_cm2": {"Po": 3.63, "Zr": 3.63}, "method": "Learned potentials made this structure. NEP89 quenched the two films, and PET-MAD relaxed them, and then, with every mass set to 25 u, melted the middle of the stack at 5000 K, held it at 3200 K for 4.5 ps, cooled it to 1400 K in 9 ps and then to 100 K, and relaxed it. r²SCAN at 500 eV (PAW, Γ point, dipole correction) then relaxed it for up to 12 steps, towards 0.12 eV/Å. Atoms tagged 0 stayed where the potentials put them, and those tagged 2 moved as one body. The undoped stacks' and crystalline oxides' values were calculated beforehand in the DFT code, with the same PAW files. A threshold shift is the vacuum step of a blank, which is the same stack with a layer of HfO₂, less this stack's.", "check_against_measurements": "This method missed its check: for six elements, differences between mean shifts were 0.32 V off, where 0.25 was allowed and predicting no change gives 0.44. That supports a large change's direction, and not its size. The other quantities are unchecked. No measured shift was compared for Po. No measured shift was compared for Zr.", "limits": "There is no silicon channel, gate metal or fixed charge, and the layer was put at the interface by hand. The potentials have no explicit long-range electrostatics. PET-MAD's energies favour large dipoles more than r²SCAN's do, so it probably exaggerates differences between layers. The slab's free faces can set its gap. The melt's height is fixed by an assumed volume for each oxide, which the added thickness mostly repeats.", "note": "This is one small glass. Its step scatters from glass to glass by 0.6 to 1.2 V, depending on the layer, so only the mean of many is a prediction. A state's shares are as the DFT code divides it among the atoms, and another division would give other shares.", "zero_of_the_shifts": "The blank only adds HfO₂ to HfO₂, which should shift nothing, yet its vacuum step lies 0.26 ± 0.05 V from that of the stack with no layer, for an unknown cause. So the zero of these shifts is unsure by about that much, and those from the blank were mostly more negative than the measured ones.", "threshold_shift_of_all_cells_V": {"mean": -0.656, "standard_error": 0.065, "cells": 125, "mean_from_the_stack_with_no_layer": -0.385}, "r2SCAN": {"vacuum_step_hafnia_less_silica_eV": 0.399, "slab_gap_eV": 2.03, "highest_filled_state_shares": {"O": 0.96, "Si": 0.0, "Hf": 0.04, "Zr": 0.0, "Po": 0.0}, "lowest_empty_state_shares": {"O": 0.46, "Si": 0.02, "Hf": 0.02, "Zr": 0.02, "Po": 0.48}, "threshold_shift_V": -2.089, "largest_force_left_eV_per_angstrom": 0.178, "dopants": {"Po": {"effective_coordination_number": 4.14, "oxygen_bond_angstrom": 2.107, "share_of_its_oxygens_on_Si": 0.27, "share_of_its_oxygens_on_Hf": 0.6}, "Zr": {"effective_coordination_number": 5.42, "oxygen_bond_angstrom": 2.078, "share_of_its_oxygens_on_Si": 0.4, "share_of_its_oxygens_on_Hf": 0.7}}, "Si_O_Si_bridges": 40, "oxygens_on_one_Si": 16, "O_O_bonds": 0}, "structure_from_the_learned_potentials": {"cell_angstrom": [10.5, 10.5, 29.0], "elements": "O O O O O O O O O Si O O Si Si O Si Si Si O O O O O O O Si O O O O O Si O O O O O O O O O O Si Si Si O Si O O O Si O O O Si Si O O Si Si Si O Si O Si Si O O Si O Si Si O Hf O O O O O O O Hf Hf O O O Hf Hf O Hf O O O Hf Hf O Hf O O O Hf O O O O O O Hf O O O O Hf O O Hf O Hf Hf O O O O Hf O Hf O O O O O Hf O Hf Hf O Hf Hf O Hf O Hf O O O O O O O O O O O O Zr Po Zr O O Po O O Zr Zr Po Po O O", "tags": "100100010010101110101101110110001101111000110010000000101110111110110000222121121221112121122211111112121211212221111122122112111222221221222122111111111111111111111111", "positions_angstrom": [[2.113, 1.973, 10.18], [7.977, 2.748, 6.689], [0.426, 9.484, 7.272], [2.553, 9.094, 12.129], [2.584, 2.646, 5.562], [4.185, 0.449, 6.023], [9.515, 9.741, 5.085], [1.61, 5.606, 9.666], [2.039, 4.202, 7.588], [7.746, 1.691, 7.885], [3.141, 9.374, 14.757], [6.371, 1.012, 7.428], [2.147, 0.653, 9.233], [0.568, 9.525, 5.645], [9.474, 2.028, 13.132], [5.17, 4.63, 9.338], [1.853, 5.323, 11.219], [9.56, 9.828, 8.059], [5.76, 10.116, 10.55], [1.297, 8.131, 5.148], [8.674, 6.038, 10.031], [3.515, 10.428, 9.488], [8.597, 4.931, 5.448], [9.108, 6.977, 12.683], [7.432, 2.21, 9.38], [3.476, 2.732, 10.633], [0.085, 3.268, 6.06], [7.724, 3.836, 11.701], [5.391, 4.918, 10.932], [8.351, 9.051, 7.304], [9.152, 0.88, 7.889], [5.559, 10.349, 6.681], [6.502, 7.762, 18.191], [0.197, 7.674, 10.752], [2.138, 6.81, 7.324], [0.981, 10.209, 9.838], [9.21, 9.381, 9.566], [4.409, 1.773, 11.536], [2.742, 3.959, 11.484], [9.245, 4.48, 8.032], [2.243, 1.184, 7.714], [7.773, 6.522, 7.399], [9.717, 6.453, 11.261], [3.577, 7.847, 11.749], [9.147, 3.828, 6.524], [1.614, 5.299, 5.265], [5.451, 0.453, 17.229], [8.038, 7.598, 5.062], [1.598, 0.23, 5.312], [6.657, 4.666, 8.659], [1.607, 3.85, 6.07], [4.051, 5.562, 8.582], [10.165, 6.702, 6.428], [6.602, 9.758, 5.541], [5.531, 0.608, 11.834], [1.216, 6.734, 5.988], [1.724, 0.718, 13.413], [4.693, 7.739, 12.878], [4.735, 9.411, 9.485], [2.69, 1.112, 6.145], [6.287, 4.483, 12.229], [2.69, 6.509, 11.847], [10.408, 9.268, 10.647], [4.188, 8.06, 10.233], [2.065, 9.652, 13.58], [8.066, 5.465, 8.579], [6.609, 6.771, 15.839], [9.898, 9.855, 12.048], [8.619, 6.443, 6.026], [5.19, 9.317, 7.913], [2.451, 5.576, 8.336], [8.099, 9.102, 5.692], [5.648, 4.031, 22.12], [4.178, 7.532, 23.508], [2.882, 2.284, 23.883], [9.834, 4.205, 19.041], [5.324, 9.281, 23.933], [0.238, 2.776, 15.175], [9.153, 7.652, 15.425], [8.177, 4.033, 21.93], [6.965, 5.755, 20.276], [6.764, 5.781, 22.411], [1.514, 2.284, 22.408], [6.674, 5.798, 13.024], [9.239, 2.51, 17.19], [6.746, 0.967, 18.02], [1.515, 9.283, 22.406], [2.801, 4.087, 19.765], [0.076, 2.281, 23.934], [2.953, 0.737, 19.625], [4.4, 5.158, 19.423], [2.883, 9.286, 23.88], [2.881, 5.787, 23.882], [4.178, 0.531, 23.51], [0.253, 2.438, 18.659], [1.601, 2.322, 20.271], [2.119, 7.774, 15.872], [6.944, 2.272, 20.318], [5.117, 10.474, 13.24], [2.649, 3.145, 14.61], [7.725, 8.504, 16.688], [2.928, 7.533, 21.923], [2.368, 6.251, 17.423], [5.323, 5.78, 23.933], [0.842, 8.804, 14.262], [8.132, 5.784, 23.887], [0.087, 5.239, 16.795], [4.579, 3.076, 14.959], [0.398, 4.034, 22.121], [10.044, 7.822, 19.719], [0.399, 7.534, 22.12], [0.076, 9.283, 23.933], [9.429, 7.533, 23.513], [1.857, 6.162, 14.833], [4.216, 4.618, 16.061], [5.981, 3.958, 19.716], [5.014, 1.583, 16.123], [0.24, 9.603, 18.837], [4.177, 4.03, 23.511], [8.178, 0.533, 21.929], [1.915, 3.535, 17.972], [8.134, 2.285, 23.888], [8.179, 7.532, 21.929], [8.671, 4.598, 17.427], [1.499, 5.646, 20.132], [6.765, 2.283, 22.413], [1.732, 9.61, 20.19], [7.061, 9.265, 20.32], [4.206, 2.538, 19.727], [2.928, 0.533, 21.924], [5.65, 0.533, 22.121], [9.43, 0.531, 23.512], [0.399, 0.533, 22.117], [1.513, 5.784, 22.407], [7.953, 7.484, 19.738], [5.324, 2.282, 23.938], [6.766, 9.282, 22.41], [7.752, 0.525, 19.669], [5.652, 7.532, 22.12], [9.428, 4.032, 23.515], [8.133, 9.285, 23.886], [0.471, 6.374, 18.541], [2.925, 4.033, 21.927], [0.075, 5.783, 23.936], [6.698, 4.309, 17.895], [4.18, 7.683, 16.038], [8.766, 6.54, 18.024], [4.381, 3.191, 9.37], [0.863, 8.269, 17.438], [0.284, 5.215, 11.712], [7.276, 8.608, 14.093], [8.338, 4.488, 15.334], [6.063, 9.718, 16.272], [9.037, 10.487, 15.254], [5.266, 8.836, 14.419], [8.72, 2.057, 15.212], [7.99, 6.223, 14.395], [4.262, 0.048, 18.256], [9.706, 0.874, 19.487], [5.118, 6.322, 17.299], [8.652, 9.401, 18.199], [5.57, 3.499, 13.308], [1.9, 4.66, 16.144], [9.28, 9.044, 13.853], [8.511, 2.064, 11.135], [1.051, 2.59, 13.307], [7.05, 1.161, 12.153], [1.454, 0.721, 18.184]]}, "structure_after_r2SCAN": {"cell_angstrom": [10.5, 10.5, 29.0], "elements": "O O O O O O O O O Si O O Si Si O Si Si Si O O O O O O O Si O O O O O Si O O O O O O O O O O Si Si Si O Si O O O Si O O O Si Si O O Si Si Si O Si O Si Si O O Si O Si Si O Hf O O O O O O O Hf Hf O O O Hf Hf O Hf O O O Hf Hf O Hf O O O Hf O O O O O O Hf O O O O Hf O O Hf O Hf Hf O O O O Hf O Hf O O O O O Hf O Hf Hf O Hf Hf O Hf O Hf O O O O O O O O O O O O Zr Po Zr O O Po O O Zr Zr Po Po O O", "tags": "100100010010101110101101110110001101111000110010000000101110111110110000222121121221112121122211111112121211212221111122122112111222221221222122111111111111111111111111", "positions_angstrom": [[2.154, 2.0, 10.174], [7.977, 2.748, 6.689], [0.426, 9.484, 7.272], [2.65, 9.178, 12.093], [2.584, 2.646, 5.562], [4.185, 0.449, 6.023], [9.515, 9.741, 5.085], [1.63, 5.603, 9.671], [2.039, 4.202, 7.588], [7.746, 1.691, 7.885], [3.328, 9.726, 14.661], [6.371, 1.012, 7.428], [2.196, 0.681, 9.237], [0.568, 9.525, 5.645], [9.452, 2.117, 13.226], [5.176, 4.659, 9.343], [1.911, 5.374, 11.23], [9.56, 9.828, 8.059], [5.849, 10.225, 10.48], [1.297, 8.131, 5.148], [8.732, 6.078, 9.994], [3.556, 10.445, 9.501], [8.597, 4.931, 5.448], [9.205, 7.113, 12.59], [7.5, 2.226, 9.384], [3.501, 2.762, 10.659], [0.085, 3.268, 6.06], [7.768, 3.979, 11.641], [5.408, 5.014, 10.912], [8.351, 9.051, 7.304], [9.152, 0.88, 7.889], [5.559, 10.349, 6.681], [6.715, 8.108, 18.15], [0.29, 7.729, 10.684], [2.138, 6.81, 7.324], [1.012, 10.235, 9.758], [9.229, 9.382, 9.564], [4.488, 1.84, 11.528], [2.759, 3.986, 11.511], [9.245, 4.48, 8.032], [2.243, 1.184, 7.714], [7.773, 6.522, 7.399], [9.792, 6.526, 11.204], [3.667, 7.908, 11.799], [9.147, 3.828, 6.524], [1.614, 5.299, 5.265], [5.771, 0.766, 17.126], [8.038, 7.598, 5.062], [1.598, 0.23, 5.312], [6.657, 4.666, 8.659], [1.607, 3.85, 6.07], [4.051, 5.562, 8.582], [10.165, 6.702, 6.428], [6.602, 9.758, 5.541], [5.638, 0.695, 11.783], [1.216, 6.734, 5.988], [1.963, 0.987, 13.11], [4.72, 7.818, 12.985], [4.797, 9.454, 9.502], [2.69, 1.112, 6.145], [6.346, 4.632, 12.192], [2.776, 6.561, 11.809], [10.467, 9.315, 10.601], [4.321, 8.109, 10.292], [2.233, 9.922, 13.484], [8.066, 5.465, 8.579], [6.749, 7.225, 15.678], [10.016, 10.007, 11.967], [8.619, 6.443, 6.026], [5.19, 9.317, 7.913], [2.451, 5.576, 8.336], [8.099, 9.102, 5.692], [6.002, 4.483, 22.021], [4.532, 7.984, 23.408], [3.237, 2.736, 23.783], [10.216, 4.741, 18.88], [5.679, 9.733, 23.834], [0.338, 2.421, 15.333], [9.313, 7.902, 15.277], [8.532, 4.485, 21.831], [7.29, 6.194, 20.178], [7.119, 6.233, 22.312], [1.868, 2.736, 22.308], [6.73, 5.958, 12.957], [9.37, 2.917, 17.26], [7.125, 1.318, 17.815], [1.869, 9.735, 22.306], [3.131, 4.513, 19.687], [0.43, 2.733, 23.835], [3.279, 1.159, 19.559], [4.721, 5.616, 19.286], [3.238, 9.738, 23.781], [3.236, 6.239, 23.782], [4.532, 0.983, 23.411], [0.583, 2.852, 18.558], [1.914, 2.765, 20.157], [2.349, 8.217, 15.837], [7.273, 2.709, 20.168], [5.266, 10.552, 13.178], [2.67, 3.45, 14.673], [8.06, 8.807, 16.685], [3.282, 7.985, 21.824], [2.609, 6.685, 17.387], [5.677, 6.232, 23.834], [0.979, 9.204, 14.237], [8.486, 6.236, 23.787], [0.35, 5.589, 16.592], [4.645, 3.341, 14.921], [0.752, 4.486, 22.022], [10.362, 8.16, 19.623], [0.753, 7.986, 22.021], [0.43, 9.735, 23.834], [9.783, 7.985, 23.414], [2.175, 6.62, 14.762], [4.471, 4.933, 15.97], [6.315, 4.415, 19.657], [5.293, 1.886, 16.02], [0.558, 9.993, 18.784], [4.531, 4.482, 23.412], [8.532, 0.985, 21.829], [2.214, 3.98, 17.885], [8.488, 2.737, 23.788], [8.534, 7.984, 21.829], [8.948, 5.027, 17.281], [1.853, 6.079, 20.042], [7.12, 2.735, 22.314], [2.07, 10.024, 20.084], [7.354, 9.712, 20.218], [4.528, 2.984, 19.632], [3.282, 0.985, 21.825], [6.004, 0.985, 22.021], [9.785, 0.983, 23.412], [0.753, 0.985, 22.017], [1.867, 6.236, 22.308], [8.259, 7.936, 19.679], [5.679, 2.734, 23.838], [7.12, 9.734, 22.311], [8.072, 0.956, 19.575], [6.006, 7.984, 22.02], [9.782, 4.484, 23.415], [8.488, 9.737, 23.786], [0.743, 6.694, 18.496], [3.28, 4.485, 21.827], [0.429, 6.235, 23.836], [6.969, 4.819, 17.817], [4.377, 8.124, 16.114], [8.976, 6.996, 17.845], [4.398, 3.224, 9.389], [1.075, 8.717, 17.332], [0.337, 5.291, 11.712], [7.439, 8.825, 13.789], [8.517, 4.788, 15.241], [6.334, 10.007, 16.191], [9.027, 10.594, 15.407], [5.466, 8.974, 14.434], [8.767, 2.151, 15.422], [8.074, 6.494, 14.27], [4.615, 0.448, 18.213], [10.027, 1.274, 19.375], [5.387, 6.704, 17.298], [8.932, 9.734, 18.208], [5.632, 3.642, 13.256], [2.221, 5.137, 16.08], [9.381, 9.32, 13.801], [8.587, 2.23, 11.156], [1.03, 2.71, 13.478], [7.146, 1.276, 12.081], [1.769, 1.153, 18.1]]}, "run_times": ["melt and quench of 2 cells with the learned potential PET-MAD, 64 runs (168 atoms): 2,238 to 5,325 s each on 4 vCPUs (AMD EPYC, Intel Xeon).", "r²SCAN relaxation, 127 runs (168 atoms): 553 to 5,381 s each on 16 vCPUs (AMD EPYC, Intel Xeon).", "HSE06 single point, 4 runs (168 atoms): 785 to 1,457 s each on 16 vCPUs (AMD EPYC, Intel Xeon)."]}